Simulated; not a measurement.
{"formula": "Na6Be8O11", "space_group": "P-1", "property": "lattice thermal conductivity", "of": {"temperature_K": 300}, "method": {"name": "the phonons' Boltzmann equation with three-phonon, four-phonon and isotope scattering, and wave-like tunnelling between branches, on forces from r²SCAN", "program": "The DFT code, phono3py 4.13 and FourPhonon 1.3, with our own scripts for the force constants", "known_error": "In our tests near 300 K, some in PBEsol, crystals that were too anharmonic for this method or had imaginary modes came out at 0.3 to 4 times the measured value."}, "notes": ["An element's sites are numbered in the order in which the structure lists them.", "Wavevectors q are in the reciprocal axes of the conventional cell.", "The remaining notes are on the crystal's structure and ground state.", "The gap in r²SCAN is typically 20 to 30% too narrow, by our tests."], "caution": "Some of these results are doubtful; see the notes after them.", "structure": {"cell": {"a": 5.204, "b": 6.379, "c": 8.228, "alpha": 103.01, "beta": 94.43, "gamma": 103.22}, "sites": [["Na", "2i", 0.0337, 0.2584, 0.5812], ["Na", "2i", 0.1949, 0.7701, 0.7822], ["Na", "2i", 0.2208, 0.3866, 1.0003], ["Be", "2i", 0.1658, 0.9751, 0.1524], ["Be", "2i", 0.4447, 0.429, 0.3638], ["Be", "2i", 0.4642, 0.735, 0.2549], ["Be", "2i", 0.4763, 0.1364, 0.4493], ["O", "1a", 0, 0, 0], ["O", "2i", 0.2136, 0.7462, 0.149], ["O", "2i", 0.2589, 0.1723, 0.3115], ["O", "2i", 0.3311, 0.6124, 0.4914], ["O", "2i", 0.3633, 0.0501, 0.613], ["O", "2i", 0.4273, 0.4762, 0.7814]], "relaxed_in": "r²SCAN", "starting_structure": "a measured one from the Crystallography Open Database"}, "values": {"conductivity_W_per_m_K": null}, "ground_state": {"method": "r²SCAN", "program": "dft", "energy_above_hull_meV_per_atom": 4, "magnetic_order": "none"}, "notes_on_the_results": {"notes": ["The conductivity isn't settled, since at 300 K the calculated widths of its phonons are on average 8.7% of their frequencies, and we trust this perturbation theory only up to 8%. The fitted force constants give no imaginary phonon.", "The solution itself came to 1.62 W/(m K), as a mean over directions. That and the figures below may be far off, and count as no values. In our tests, crystals that were too anharmonic mostly came out at 0.4 to 0.9 times their measured conductivities, but CuI at 4 times. The force constants were fitted to the forces in 142 randomly displaced supercells, with Born charges found by perturbation theory with r²SCAN.", "By direction, the solution came to 1.07 W/(m K) along a, 2.08 along b and 1.71 along c, and its principal values are 0.74, 1.97 and 2.15. The lowest lies 29° from a.", "The heat capacity is 2.66 MJ/(m³ K). In displacements as large as classical thermal motion's, the cubic forces are 16% of the harmonic ones. The strongest bonds set that figure, which says little of a loosely held atom. Over all the modes, most of which carry little heat, the phonons' widths are on average 8.7% of their frequencies. Four-phonon collisions make 15% of the scattering of those that carry the heat.", "Half of the heat is carried by phonons below 258 cm⁻¹, and nine tenths below 585, in a spectrum that reaches 1152. Half is carried by free paths of over 1.2 nm, in modes that hold 5.8% of the heat capacity. Half is carried by phonons that are faster than 2.4 km/s, and half by those that live longer than 0.54 ps. These medians follow whichever modes still carry the heat, so more scattering can raise them. Those figures are of the mean over directions. In the worst one, half of the heat is carried by modes that hold 0.34% of the heat capacity, and the carriers' velocities have a median component that way of 2.1 km/s, and their lifetimes a median of 0.83 ps. In the best, those are 4.9%, 1.8 km/s and 0.50 ps.", "By frequency, in steps of 100 cm⁻¹ from zero, the shares of the heat are 33, 10, 14, 15, 12, 6, 4 and 2%, with 3% above 800. By branch, counted from the lowest at each wavevector, the first 6 carry 7, 14, 6, 4, 2 and 1%, and the other 69 together 65%.", "These are the 8 modes with the largest shares of the heat on this mesh of 245 wavevectors, each with its number of equivalent wavevectors, its frequency, speed and lifetime, and their joint share: branch 2 at q = (0, 0, 1/5), ×2, 40 cm⁻¹, 4.8 km/s, 8.9 ps, 5.6%; branch 2 at q = (1/7, 0, 0), ×2, 41 cm⁻¹, 4.3 km/s, 5.1 ps, 3.0%; branch 3 at q = (0, 0, 1/5), ×2, 64 cm⁻¹, 6.4 km/s, 2.5 ps, 2.9%; branch 4 at q = (1/7, 0, −1/5), ×2, 69 cm⁻¹, 5.3 km/s, 2.2 ps, 1.7%; branch 2 at q = (1/7, 0, −1/5), ×2, 40 cm⁻¹, 4.2 km/s, 3.1 ps, 1.5%; branch 1 at q = (0, 0, 1/5), ×2, 28 cm⁻¹, 3.6 km/s, 3.7 ps, 1.3%; branch 1 at q = (0, 1/7, −1/5), ×2, 33 cm⁻¹, 3.6 km/s, 3.1 ps, 1.1%; branch 1 at q = (1/7, −1/7, 1/5), ×2, 43 cm⁻¹, 3.3 km/s, 3.0 ps, 0.8%. The modes nearest Γ also stand for the longer waves that the mesh misses, so their shares, and those of the lowest frequencies, depend on the mesh.", "It would be 12% higher without four-phonon scattering, the same with one isotope of each element, and the same by relaxation times, which treat every collision as resisting the flow. Tunnelling between modes gives 49% of it, or 0.79 W/(m K), which is left out of the shares of the heat above. Our own correction for the longest sound waves, which phono3py's mesh samples poorly, gives 5% of the conductivity. In grains of 100 nm, whose walls scatter every phonon, it is 1.58 W/(m K), or 98% as much. That includes 0.79 W/(m K) of tunnelling, which was calculated again with the walls' scattering added to the modes' widths. Of the heat in those grains, tunnelling aside, half is carried below 273 cm⁻¹ and nine tenths below 604, and the lowest three branches carry 24%. With tunnelling, the conductivity within such a grain is 1.03 W/(m K) along a, 2.07 along b and 1.63 along c. Tunnelling isn't calculated again for the mean values without four-phonon scattering and with one isotope of each element, but is held at 0.79 W/(m K).", "By the fitted force constants, the lowest optical mode at Γ is 61 cm⁻¹, with 59% of its kinetic energy on Na (42% on Na2 and 14% on Na1) and 34% on O (27% on O2); and the lowest mode of the waves that double the cell, at q = (0, 1/2, 0), is 47 cm⁻¹, with 60% of its kinetic energy on Na (43% on Na2 and 14% on Na1) and 35% on O (23% on O2). A mode can be low because its atoms are heavy, so these shares needn't show which atom is held most loosely.", "At 300 K its phonons are strongly damped. Heat then also shifts their frequencies, which is left out, and can change the value by a third or more.", "A separate calculation of its harmonic spectrum, by frozen waves, found no imaginary mode at its own wavevectors."]}, "run_times": {"this_property": ["Drawing of randomly displaced supercells: 6 s on 4 vCPUs (AMD EPYC).", "r²SCAN single point, 138 runs: from 5 s (75 atoms, 2×2×2 k-mesh) to 19 s (125 atoms, 2×2×2 k-mesh) on 16 vCPUs, summing to 24 min.", "r²SCAN single point, 8 runs (75 atoms, 4 k-points): 12 to 17 s each on 4 vCPUs (AMD EPYC), summing to 2.0 min.", "r²SCAN DFPT permittivity and Born charges with their ground state (25 atoms, 48 k-points, further k-points of its own for the field's response): 16 s on 16 vCPUs (AMD EPYC).", "phono3py and FourPhonon, phonon Boltzmann transport with three-phonon scattering and randomly sampled four-phonon processes, after a fit of force constants to given forces (25 atoms, 245 three-phonon q-points): 25 min on 16 vCPUs (AMD EPYC).", "Together these used 13 vCPU-hours."]}}